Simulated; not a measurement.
{"formula": "RbMnBr3", "space_group": "P6_3/mmc", "property": "magnetocrystalline anisotropy and orbital moments", "method": {"name": "r²SCAN with spin–orbit coupling, in the projected form, by second variation, without the spins' canting", "program": "dft", "known_error": "On insulators with first-row d³ or high-spin d⁵ ions in our tests, it missed the measured anisotropy by up to 0.35 meV per magnetic atom. On eight of those in the DFT code, second variation missed by up to 0.13 meV, which was half of that crystal's measured value, and gave the wrong sign for one with a tiny anisotropy. r²SCAN has no unique form for spins that can tilt. On 60 random magnets with small cells, in the DFT code but with older PAW data and coarser k-meshes, the spin–orbit part in its multicollinear form, which we trust less, differed from the projected form's by a median of 21%, and had the other sign for 6."}, "notes": ["These values belong to the calculated collinear order, which may well not be the real one, and another order would have others.", "Spin–orbit coupling is added to the collinear state by second variation. In r²SCAN the spin moments within atomic spheres are Mn ±4.47 μB. This calculation leaves out the U, so its moments and gap differ from the ground state's. Without spin–orbit coupling, and on a rough k-mesh, the gap is about 3.2 eV.", "The anisotropy is for 0 K, and includes the dipolar energy. We haven't tested the orbital moments against measurements.", "The remaining notes are on the crystal's structure and ground state.", "In our tests on five chlorides and bromides, the gap in r²SCAN with a U was up to 1.5 eV too narrow.", "r²SCAN+U+rVV10 can choose the wrong magnetic order, or give one to a crystal that really has none."], "structure": {"cell": {"a": 7.427, "c": 6.399}, "sites": [["Rb", "2c", "1/3", "2/3", 0.25], ["Mn", "2a", 0, 0, 0], ["Br", "6h", 0.8331, 0.6662, 0.25]], "relaxed_in": "r²SCAN+U+rVV10 (U = 1.7 eV on Mn)", "starting_structure": "a calculated one from the Materials Project"}, "values": {"anisotropy_constant_MJ_per_m3": -0.077, "anisotropy_energy_meV_per_magnetic_atom": -0.073, "easy_plane_at_right_angles_to": "c", "direction_is_clear_of_the_known_error": false, "orbital_moments_μB": {"spins along c": {"Mn": 0.014}, "spins along b": {"Mn": 0.013}}}, "ground_state": {"method": "r²SCAN+U+rVV10", "program": "dft", "energy_above_hull_meV_per_atom": 0, "magnetic_order": "antiferromagnetic"}, "notes_on_the_results": {"notes": ["In the calculated order, spins are opposed in all of the Mn–Mn pairs at 3.20 Å. The real crystal's pattern can be another.", "The spins come out lying in the plane at right angles to c. Along c they cost 0.073 meV per magnetic atom more, so K = −0.077 MJ/m³. In our tests on insulators semilocal functionals have missed by as much as this K, so which direction is easiest is in some doubt. The order has less symmetry than the crystal, and this is for the domain whose spins are reversed by the shortest step along [110] and kept by that along b.", "In meV per magnetic atom, the energy along b less that along c is made of +0.021 from spin–orbit coupling in second variation and −0.095 from the dipolar fields between the atoms (without a sample's shape). Half the change in each element's spin–orbit energy is Rb +0.000, Mn −0.038, Br +0.059. That splits what two elements cause together equally between them, and would add up to the first part if second order were exact.", "Orbital moments are means over a site's atoms, projected on orthogonalised (Löwdin) atomic orbitals, in second variation, and positive where parallel to the atom's spin.", "The dipolar part is summed over the spin density of the run without spin–orbit coupling. It leaves out each atom's field on itself, taking an atom to be all the points that lie nearest to it. With touching spheres as the atoms, it would be −0.096 meV per magnetic atom, in place of −0.095.", "In its projected form, r²SCAN sees the spin density only along the direction that is being tested, so a tilt of the spins away from that direction has no exchange field. Symmetry lets the spins cant when they lie along some of these directions. The projected form leaves out the energy of that canting, which can exceed the whole anisotropy, and reverse its sign. Second variation in the multicollinear form, which includes canting but can also give an ion a false anisotropy, above all one of spin ½, would make the whole energy along b less that along c −0.074 meV per magnetic atom, in place of −0.073.", "The finest k-mesh has 144 points, with a smearing of 0.05 eV. The directions are compared by their free energies at that smearing. The PAW data and the cutoff, of 528 eV, are the defaults of the DFT code."]}, "run_times": {"this_property": ["r²SCAN single point (20 atoms, 18 k-points, spin-polarised): 17 s on 8 vCPUs (Intel Xeon).", "NumPy and SciPy, dipolar sum over the spin density: 16 s on 8 vCPUs (Intel Xeon).", "r²SCAN single point with force-theorem magnetic anisotropy, continued from the converged state, 3 runs (20 atoms, 18 k-points, spin-polarised): from 75 s to 4.7 min (144-point k-mesh for the non-self-consistent bands) on 8 vCPUs (Intel Xeon), summing to 9.2 min.", "Together these used 78 vCPU-minutes."]}}